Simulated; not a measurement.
{"formula": "Ce2EuSi2S8", "space_group": "Cc", "property": "band gap", "method": {"name": "HSE06, without phonons or spin–orbit coupling", "program": "our DFT code", "known_error": "In our tests on three rock-salt chalcogenides of divalent europium, HSE06's gap was 1 to 1.5 eV narrower than the measured one, and we have no test on its other compounds."}, "notes": ["With divalent europium this gap depends on the code: VASP's is usually about 0.3 eV narrower than our DFT code's.", "HSE06's band edges were sought on its k-mesh, at points where the ground state's bands lie at or near their edges, and where its own levels pointed to a narrower gap. So a place that symmetry doesn't fix is usually taken from those bands, and is only rough.", "HSE06 with spin–orbit coupling isn't set up here for magnets.", "Spin–orbit coupling, which is left out, splits a partly filled f shell, and may change this gap markedly.", "Coordinates of k are in the reciprocal axes of the conventional cell.", "The remaining notes are on the crystal's structure and ground state.", "r²SCAN leaves the 4f electron of trivalent Ce at the Fermi level, which can make an insulator a metal. A partly filled 4f shell has several states in r²SCAN, and a calculation can end in one that is up to 0.1 eV per atom above the lowest. r²SCAN can make the volume of a compound of divalent Eu 5% too small.", "r²SCAN puts europium's filled 4f states too high, so the real gap may be much wider than r²SCAN's.", "r²SCAN can choose the wrong magnetic order, or give one to a crystal that really has none."], "values": {"band_gap_eV": 2.4, "gap_type": "direct", "valence_top_at": "near k = (0, 0.5, 0)", "conduction_bottom_at": "near k = (0, 0.5, 0)", "least_direct_gap_eV": 2.4, "band_gap_with_spin_orbit_eV": null}, "structure": {"cell": {"a": 15.604, "b": 9.088, "c": 10.298, "beta": 119.71}, "sites": [["Ce", "4a", 0, 0.0628, 0], ["Ce", "4a", 0.1561, 0.4056, 0.5034], ["Eu", "4a", 0.3368, 0.0834, 0.0082], ["Si", "4a", 0.0897, 0.2556, 0.7754], ["Si", "4a", 0.4099, 0.2567, 0.7319], ["S", "4a", 0.0549, 0.1585, 0.3091], ["S", "4a", 0.0866, 0.4757, 0.7043], ["S", "4a", 0.1639, 0.1251, 0.6904], ["S", "4a", 0.1648, 0.2532, 0.014], ["S", "4a", 0.3312, 0.2581, 0.4933], ["S", "4a", 0.3324, 0.3955, 0.8039], ["S", "4a", 0.425, 0.0437, 0.8206], ["S", "4a", 0.4466, 0.331, 0.1941]], "relaxed_in": "r²SCAN", "starting_structure": "a guess, made by putting other elements into another crystal's structure, and relaxing or resizing it with learned potentials"}, "ground_state": {"method": "r²SCAN", "program": "our DFT code", "energy_above_hull_meV_per_atom": 0, "band_gap_eV": 0.12, "magnetic_order": "ferromagnetic"}, "notes_on_the_results": {"notes": ["Both edges belong to the majority spin.", "The valence bands are as high at the zone-boundary point k = (0.5, 0.5, 0), to within 0.01 eV.", "The conduction bands are as low at the zone-boundary point k = (1, 0, 0), to within 0.01 eV."]}, "run_times": {"this_property": ["Our DFT code, HSE06 single point with band energies, with its SCF unconverged, 2 runs (26 atoms, 16 k-points, bands at 5 k-points, spin-polarised): 2.1 to 5.0 min each on 32 vCPUs (Intel Xeon).", "Our DFT code, PBEsol+U single point, with its SCF unconverged (26 atoms, 6 k-points, spin-polarised): 5.8 min on 4 vCPUs (Intel Xeon).", "Our DFT code, PBEsol+U single point, 2 runs (26 atoms, 6 k-points, spin-polarised): 65 s to 15 min each on 4 vCPUs.", "Our DFT code, PBEsol+U search for the lowest filling of the orbitals (26 atoms, 6 k-points, spin-polarised, light settings): 2.4 min on 4 vCPUs (AMD EPYC).", "Our DFT code, HSE06 single point with band energies (26 atoms, 16 k-points, bands at 5 k-points, spin-polarised): 23 min on 32 vCPUs (Intel Xeon).", "Together these used 18 vCPU-hours."]}}